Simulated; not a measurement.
{"formula": "Sr7Hf(BO3)6", "space_group": "R-3", "property": "point defect", "of": {"defect": "Nb on Hf's site"}, "method": {"name": "r²SCAN supercell at one k-point, searched from several starting structures in PBEsol, relaxed in VASP, given its energies by single points in our DFT code, corrected for its size, and set against HSE06's band edges", "program": "VASP 6.6.1 for the supercells' structures, with our DFT code for their energies, our DFT code for the band edges and the permittivity, and pydefect 0.10.1 for the correction", "known_error": "Twenty donors' levels were 0.15 eV from measured ones on average, but the seven deeper than 0.1 eV were 0.4 off and the worst 1.4; formation energies were 0.5 eV off for Schottky and Frenkel pairs, nearly all in halides, and a like calculation of neutral oxygen vacancies was 0.8 eV off. All those tests but the oxygen vacancies' had VASP's energies for the supercells, and not our DFT code's. The cells weren't relaxed again in our DFT code, which would usually change the energies only slightly. A capture's relaxation and emission peak are more sensitive to that."}, "notes": ["Charges from +1 to −3 were calculated, in a supercell of 64 atoms whose images lie 9.6 Å apart. There, at one mean-value k-point, away from Γ, VASP relaxed 21 defect structures with PBEsol, and then, with r²SCAN, the best at each charge that the defect held. A relaxation stops, often at its first step in the second functional, once it is predicted to gain under 4 meV more in the first or 8 meV in the second, and that gain is counted. One that runs out of steps may have up to 50 meV left. The size correction (after Kumagai and Oba) uses a static permittivity of 10.5 to 11.1 by axis.", "Where Nb has a partly filled d or f shell, its levels are less sure, since r²SCAN misplaces such a shell.", "The remaining notes are on the crystal's structure and ground state.", "The gap in r²SCAN is typically 20 to 30% too narrow, by our tests."], "structure": {"cell": {"a": 12.497, "c": 9.413}, "sites": [["Sr", "3a", 0, 0, 0], ["Sr", "18f", 0.0406, 0.4628, 0.316], ["Hf", "3b", 0, 0, 0.5], ["B", "18f", 0.0553, 0.1988, 0.2429], ["O", "18f", 0.0067, 0.7428, 0.7992], ["O", "18f", 0.0399, 0.1561, 0.3844], ["O", "18f", 0.0475, 0.8669, 0.1581]], "relaxed_in": "r²SCAN", "starting_structure": "a calculated one from the Materials Cloud three-dimensional crystals database, as copied in the data set Massive Atomic Diversity"}, "values": {"host_band_gap_eV": 6.12, "stable_charges": [1, 0, -1, -2], "transition_levels": [{"charges": "+1/0", "above_valence_band_eV": 3.51, "below_conduction_band_eV": 2.61}, {"charges": "0/-1", "above_valence_band_eV": 4.42, "below_conduction_band_eV": 1.71}, {"charges": "-1/-2", "above_valence_band_eV": 5.24, "below_conduction_band_eV": 0.88}], "formation_energy_with_fermi_level_at_valence_band_top_eV": {"+1": -3.01, "0": 0.5, "-1": 4.92, "-2": 10.16, "-3": 17.07}, "formation_energy_with_fermi_level_in_mid_gap_eV": 0.05, "growth_for_these_energies": {"favours_the_defect": "most", "chemical_potentials_from_elements_at_0_K_eV": {"Nb": -0.86, "Hf": -3.72}, "in_equilibrium_with": ["solid Sr₃(BO₃)₂ from the Materials Project", "solid NbB from the Materials Project", "solid SrB₂O₄ from the Materials Project", "solid Sr₂Nb₂O₇ from the Materials Project"]}, "unpaired_electrons": {"+1": 0, "0": 1, "-1": 2, "-2": 3}, "capture_of_a_carrier": {"charge_before": 0, "captures": "hole", "zero_phonon_line_eV": 3.51, "relaxation_energy_eV": 1.28, "mean_phonon_energy_meV": 84, "huang_rhys_factor": null, "classical_barrier_to_nonradiative_capture_eV": null, "emission_peak_if_radiative_eV": 2.23, "emission_width_at_300_K_eV": 0.8}}, "ground_state": {"method": "r²SCAN", "program": "our DFT code", "energy_above_hull_meV_per_atom": 0, "magnetic_order": "none"}, "notes_on_the_results": {"notes": ["Aligned by the mean electrostatic potential, HSE06's valence-band top lies 0.83 eV below r²SCAN's, and its conduction-band bottom 0.30 eV above r²SCAN's, whose gap is 4.99 eV with the supercell's settings. These values leave out spin–orbit coupling, which hardly changes the ground state's gap. Unless it is said below, a deep level stays put while those edges move, so its depth changes by that edge's shift.", "The formation energies and levels are from single points in our DFT code with r²SCAN, at the same k-point, on the structures that VASP relaxed: the perfect cell's and the defect's at charges of +1, 0, −1, −2 and −3. The elements' energies are our DFT code's too, as the chemical potentials are. The structures, the spins, the orbitals that decide which states count and the relaxation that follows a capture are VASP's. So are r²SCAN's own gap and band edges above, and the energy by which the perfect crystal traps a carrier, which therefore compares only roughly with the energies here.", "At a charge of +1, it has 6 O at 2.00 Å, where Hf had 6 O at 2.07 Å. At a charge of 0, with one unpaired electron and 94% of the atoms' spin on one Nb, it has 6 O at 2.08 Å, where Hf had 6 O at 2.07 Å. At a charge of −1, with two unpaired electrons and 94% of the atoms' spin on one Nb, it has 6 O at 2.13 to 2.21 Å, where Hf had 6 O at 2.07 Å. At a charge of −2, with three unpaired electrons and 93% of the atoms' spin on one Nb, it has 6 O at 2.27 Å, where Hf had 6 O at 2.07 Å.", "At a charge of 0 the defect can capture a hole from the valence-band top, which frees 3.51 eV. The atoms then move, by 2.2 amu^½ Å in mass-weighted distance, and give 1.28 eV to phonons, so the emission peaks at 2.23 eV. Of that relaxation, 0.45 eV is the correction for the cell's size, mostly for the ions' polarisation beyond it. The motion and its forces are only those within the cell. By the forces that set off that motion, the phonons' mean energy is 84 meV. That makes the band 0.77 eV wide at half its height in the cold, and 0.80 eV at 300 K. The classical barrier to capture and the Huang–Rhys factor are too sensitive to the small forces that were left on the initial structure to be given. Any error in HSE06's gap passes into these energies. Stiff modes rule the phonons' mean energy, so a Huang–Rhys factor made from it would be a lower bound. This isn't the light of a transition within Nb's own d or f shells, which wasn't calculated. The hole is taken from its band's edge, though by this method it first traps itself in this crystal, by 1.04 eV, which would lower the zero-phonon line by as much. In our tests in GaN, this method's emission peaks were 0.15 to 0.9 eV too low.", "O₂ is taken as no richer than at 1000 K and 1 bar, and all else is at 0 K. With the Fermi level less than 3.01 eV above the valence-band top, or less than 1.21 eV below the conduction-band bottom, its energy is below zero, so it would form until it had pushed the Fermi level back.", "The size correction reaches 1.9 eV, so the energy at a charge of −3 is less sure. By this method, the last electron at a charge of −2 is bound hardly more deeply, if at all, than one that traps itself in the perfect crystal, which gains 0.88 eV with its self-interaction avoided. So it may belong or pass to the host, and that charge may not be stable. Each charge's spin was chosen at a k-point that splits degenerate levels, and in PBEsol unless another came close there, so a higher one may be the true one. Only the nearest neighbours are listed, so longer bonds may be left out. HSE06 often makes so wide a gap too narrow, by a few tenths of an eV or, in the widest, by over 2 eV, so levels may lie further from one edge or both than is given, and one just inside the true gap may be missed. The edges' error also passes into the formation energies of charged states, and of those with a shallow or localised carrier."]}, "run_times": {"this_property": ["Our DFT code, HSE06 single point with band energies (32 atoms, 3×3×3 k-mesh, bands at 1 k-point): 1.9 min on 16 vCPUs (AMD EPYC).", "Our DFT code, r²SCAN single point with band energies (32 atoms, 54 k-points, bands at 4 k-points): 10 s on 16 vCPUs (AMD EPYC).", "Our DFT code, r²SCAN DFPT Γ-point phonons, permittivity and Born charges with their ground state (32 atoms, 3×3×3 k-mesh, further k-points of its own for the field's response): 76 s on 16 vCPUs (AMD EPYC).", "pydefect, finite-size charge corrections, 24 runs: 2 to 3 s each on 4 vCPUs, summing to 57 s.", "Our DFT code, r²SCAN single point, 6 runs (64 atoms, 1 k-point): from 26 s (charged cell) to 3.1 min (spin-polarised, charged cell) on 4 vCPUs (Intel Xeon), summing to 11 min.", "Its runs, timed or not, include those on the perfect crystal, and any on an element, but not those behind its hull of competing phases."]}}